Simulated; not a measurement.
{"formula": "Y4PtPSe2", "space_group": "P2/m", "property": "plasma frequency and Fermi velocity", "method": {"name": "r²SCAN", "program": "The DFT code and BoltzTraP2 26.3.1", "known_error": "In our tests on 28 metals, its plasma frequencies missed the measured ones by 13% in the median and were mostly too high, most of all in the magnets Fe and FeSn, at 1.7 and 2.6 times the measured."}, "notes": ["BoltzTraP2 interpolated the bands from 793 irreducible k-points. The sums over the Fermi surface are at 300 K, without spin–orbit coupling. The plasma frequency is Drude's, unscreened. All electrons are taken to have one mean free path λ, which isn't calculated. Correlations that make electrons heavier are left out."], "structure": {"cell": {"a": 7.07, "b": 4.029, "c": 7.147, "beta": 109.09}, "sites": [["Y", "2m", 0.2581, 0, 0.7673], ["Y", "2n", 0.2425, 0.5, 0.2309], ["Pt", "1a", 0, 0, 0], ["P", "1e", 0.5, 0.5, 0], ["Se", "1f", 0, 0.5, 0.5], ["Se", "1g", 0.5, 0, 0.5]], "relaxed_in": "r²SCAN", "starting_structure": "a calculated one from the Alexandria database"}, "values": {"plasma_frequency_eV": 2.7, "rms_fermi_velocity_1e5_m_per_s": 3.27, "resistivity_times_mean_free_path_1e-16_ohm_m2": 23.4, "lowest_plasma_frequency_eV": 2.24, "highest_plasma_frequency_eV": 2.94, "resistivity_times_mean_free_path_along_best_axis_1e-16_ohm_m2": 19.4, "resistivity_times_mean_free_path_along_worst_axis_1e-16_ohm_m2": 32.2}, "ground_state": {"method": "r²SCAN", "program": "dft", "energy_above_hull_meV_per_atom": 69, "magnetic_order": "none"}, "notes_on_the_results": {"notes": ["The plasma frequency is 2.94 eV at 4° from [101], 2.87 along b and 2.24 at 4° from [10−1], with a root mean square of 2.70. On their own k-mesh, these sums have 0.63 states per eV and atom at the Fermi level.", "The resistivity times λ is 19.4 × 10⁻¹⁶ Ω m² at 3° from [101], 22.1 along b and 32.2 at 2° from [10−1], with a harmonic mean of 23.4."]}, "run_times": {"this_property": ["r²SCAN single point with band energies, 5 runs (8 atoms, 240 k-points): from 10 s (bands at 113 k-points) to 17 s (bands at 793 k-points) on 16 vCPUs, summing to 60 s.", "BoltzTraP2, band interpolation and Boltzmann transport, 3 runs (8 atoms, 3 bands): from 2 s (113 irreducible k-points) to 10 s (793 irreducible k-points) on 4 vCPUs (Intel Xeon), summing to 15 s.", "Together these used 17 vCPU-minutes."]}}